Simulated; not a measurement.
{"formula": "Ca2Au4Zn3", "space_group": "Cmce", "property": "electric field gradients and quadrupole couplings", "method": {"name": "r²SCAN", "program": "dft", "known_error": "These runs use's own PAW data, which differ from the ground state's."}, "notes": ["The gradients are for atoms at rest. Vzz is the tensor's principal value of largest size. A coupling is the size of eQVzz/h, for the isotope's tabulated quadrupole moment Q (Stone, IAEA, INDC(NDS)-0833, 2021). A site's number counts its element's sites in the structure's order.", "Spin–orbit coupling is left out, which can move the gradients at and beside Au. In our tests it moved some heavy elements' by next to nothing, and Bi's in Bi₂Se₃ by over half."], "caution": "Some of these results are doubtful; see the notes after them.", "structure": {"cell": {"a": 5.77, "b": 15.448, "c": 7.808}, "sites": [["Ca", "8f", 0, 0.1113, 0.4104], ["Au", "8e", 0.25, 0.4445, 0.25], ["Au", "8f", 0, 0.1839, 0.0256], ["Zn", "4a", 0, 0, 0], ["Zn", "8e", 0.25, 0.2725, 0.25]], "relaxed_in": "r²SCAN", "starting_structure": "a calculated one from the Alexandria database"}, "values": {"sites": {"Ca": {"Vzz_1e21_V_per_m2": 0.88, "asymmetry": 0.1, "isotope": "43Ca", "quadrupole_coupling_size_MHz": 0.867, "highest_NQR_line_MHz": 0.186}, "Au1": {"Vzz_1e21_V_per_m2": -14.7, "asymmetry": 0.42, "Vzz_axis": "at 34° to its shortest bond (to Zn)", "isotope": "197Au", "quadrupole_coupling_size_MHz": 194, "highest_NQR_line_MHz": 99.9}, "Au2": {"Vzz_1e21_V_per_m2": -11.7, "asymmetry": 0.5, "Vzz_axis": "at 40° to its shortest bond (to Zn)", "isotope": "197Au", "quadrupole_coupling_size_MHz": 154, "highest_NQR_line_MHz": 80.2}, "Zn1": {"Vzz_1e21_V_per_m2": 4.6, "asymmetry": 0.73, "isotope": "67Zn", "quadrupole_coupling_size_MHz": 13.6, "highest_NQR_line_MHz": 3.75}, "Zn2": {"Vzz_1e21_V_per_m2": -1.75, "asymmetry": 0.42, "isotope": "67Zn", "quadrupole_coupling_size_MHz": 5.16, "highest_NQR_line_MHz": 1.5}}}, "ground_state": {"method": "r²SCAN", "program": "dft", "energy_above_hull_meV_per_atom": 6, "magnetic_order": "none"}, "notes_on_the_results": {"notes": ["By Löwdin's projections in the DFT code, Au1's d orbitals hold 9.74 electrons, and dxy + dx²−y² − (dxz + dyz)/2 − dz² is +0.01, with z along the axis of Vzz; Au2's d orbitals hold 9.75 electrons, and dxy + dx²−y² − (dxz + dyz)/2 − dz² is +0.02, with z along the axis of Vzz. These counts move charge from anions to cations, so they compare only between sites with like neighbours, and to about 0.03 electron. A positive imbalance makes Vzz more positive, but uneven p orbitals, which aren't counted, often outweigh it.", "The gradient at Au1 and Au2 is less sure than the known error says. Those of linear gold(I) were 11 to 38% too small, and those of square-planar gold(III) up to 1.9 mm/s off, most of all where the measured one is near zero.", "At Ca, Zn1 and Zn2, a coarser mesh of k-points may change the gradient by up to a quarter, or by 0.04 × 10²¹ V/m² where it is small."]}, "run_times": {"this_property": ["r²SCAN single point with electric field gradients (18 atoms, 600 k-points): 3.1 min on 4 vCPUs (Intel Xeon).", "r²SCAN single point with electric field gradients on a coarser k-mesh as a check (18 atoms, 300 k-points): 64 s on 4 vCPUs (Intel Xeon).", "r²SCAN single point (18 atoms, 300 k-points): 32 s on 16 vCPUs (Intel Xeon).", "Together these used 25 vCPU-minutes."]}}